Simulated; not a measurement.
{"formula": "In4Ga5Sn", "space_group": "P4/nmm", "property": "Mössbauer parameters", "of": {"nucleus": "119Sn"}, "method": {"name": "r²SCAN", "program": "dft", "known_error": "In our tests its isomer shifts missed 27 measured ones by 0.12 mm/s on average, and its splittings were typically a quarter off, and too large for tin(II)."}, "notes": ["The parameters are for atoms at rest. Velocities are for the γ ray of 23.87 keV. The splitting has the sign of eQVzz, for the excited level's tabulated quadrupole moment Q of −132 mb (Stone, IAEA, INDC(NDS)-0833, 2021).", "The isomer shift is against CaSnO₃ or SnO₂, from the density at the nucleus by a straight line that is fitted to the measured shifts of 27 sites. How well it ranks similar crystals hasn't been tested.", "Spin–orbit coupling is left out, which can move the gradients at and beside In and Sn. In our tests it moved some heavy elements' by next to nothing, and Bi's in Bi₂Se₃ by over half.", "The remaining notes are on the crystal's structure and ground state.", "r²SCAN puts grey tin, the reference for Sn, about 0.1 eV per atom too far below white tin, the metal (against the real difference in Mehl et al., arXiv:2010.07168). So a metal's formation energy can be about 0.1 eV too high for each Sn atom, as our fit to measured intermetallics also finds, with a wide scatter. That changes its energy above the hull only where elemental Sn is a competing phase."], "values": {"sites": {"Sn": {"isomer_shift_mm_per_s": 3.16, "quadrupole_splitting_mm_per_s": -0.01, "Vzz_1e21_V_per_m2": 0.123, "asymmetry": 0.04, "Vzz_axis": "along c"}}}, "structure": {"origin_choice": 2, "cell": {"a": 8.773, "c": 5.996}, "sites": [["In", "8i", 0.25, 0.512, 0.4709], ["Ga", "2c", 0.25, 0.25, 0.7612], ["Ga", "8j", 0.0948, 0.0948, 0.068], ["Sn", "2a", 0.75, 0.25, 0]], "relaxed_in": "r²SCAN", "starting_structure": "a calculated one from the Alexandria database"}, "ground_state": {"method": "r²SCAN", "program": "dft", "energy_above_hull_meV_per_atom": 82, "magnetic_order": "none"}, "notes_on_the_results": {"notes": ["By Löwdin's projections, Sn's valence shell holds 1.68 s and 1.89 p electrons, of which the p orbital along the axis of Vzz holds 0.64 electrons, and the two across it 0.62 each on average. These counts move charge from anions to cations, so they compare only between sites with like neighbours, and to about 0.03 electron. In our tests an imbalance of under 0.2 electron followed the gradient poorly. In a few test crystals an s electron was worth about +3.6 mm/s of shift, and a p electron −0.4.", "The remaining notes are on the crystal's structure and ground state.", "The crystal's relaxation began in space group Pmmn with 20 atoms in the primitive cell, and ended within 0.03 Å of the higher symmetry of space group P4/nmm."]}, "run_times": {"this_property": ["r²SCAN single point with electric field gradients, 2 runs (20 atoms): 30 s (192 k-points) and 31 s (400 k-points) on 16 vCPUs (Intel Xeon).", "r²SCAN single point (20 atoms, 192 k-points): 33 s on 16 vCPUs (Intel Xeon).", "Together these used 25 vCPU-minutes."]}}